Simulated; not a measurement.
{"formula": "Ti4Nb2Al3C3", "space_group": "C2/c", "property": "orbital make-up of the electronic states", "method": {"name": "r²SCAN, with Löwdin's projections of the states", "program": "our DFT code", "known_error": "In our tests on 61 crystals, our DFT code and VASP agreed within 0.05 eV on a centre and 1 point on a share nine times in ten, but another choice of orbitals often changes a share by 10 to 60% of itself, and typically moves a centre by 0.1 eV, or by 0.3 for an early metal's d and 0.7 for a metal's p."}, "notes": ["Our DFT code projects the states on free atoms' orbitals, made orthogonal by Löwdin's method, and our own script averages over energy, so counts and shares are approximate.", "A shell's centre is the mean energy of the middle 80% of its filled states, over all its element's atoms, and its marks are the means around their 10% and 90% points. Its count includes its share of the bonds, so a formally empty shell has one too.", "Energies are from the Fermi level, and states are counted down to −17 eV. A shell may have gaps between its marks, so its centre is a mean and needn't be a level. Weight in a distant band can pull a mark far out, and the centre too.", "Densities of states are of both spins, and are converged to about 5%, except beside narrow peaks and in dips. Those at the Fermi level are averaged over about 0.1 eV, so beside a steep edge they take in its tail.", "The rest of the states lies in shells that aren't named, such as most elements' outer s, or in no orbital, as between the atoms. Most metals' empty p shells aren't projected on, so their neighbours' counts and shares take in part of that weight."], "structure": {"cell": {"a": 9.216, "b": 5.321, "c": 14.08, "beta": 102.61}, "sites": [["Ti", "8f", 0.1117, 0.0826, 0.0848], ["Ti", "8f", 0.2213, 0.0837, 0.4152], ["Nb", "8f", 0.0542, 0.4162, 0.9114], ["Al", "4e", 0, 0.9301, 0.25], ["Al", "8f", 0.1732, 0.4101, 0.2498], ["C", "4c", 0.25, 0.25, 0], ["C", "8f", 0.084, 0.2479, 0.5]], "relaxed_in": "r²SCAN", "starting_structure": "a calculated one from the Open Quantum Materials Database"}, "values": {"filled_shells": {"Ti 3d": {"electrons_per_atom": 2.8, "centre_eV": -2.29, "lower_mark_eV": -6.2, "upper_mark_eV": -0.4}, "Nb 4d": {"electrons_per_atom": 4.1, "centre_eV": -2.93, "lower_mark_eV": null, "upper_mark_eV": -0.7}, "Al 3p": {"electrons_per_atom": 2.3, "centre_eV": -2.66, "lower_mark_eV": -6.4, "upper_mark_eV": -0.9}, "C 2p": {"electrons_per_atom": 3.3, "centre_eV": -3.83, "lower_mark_eV": -5.3, "upper_mark_eV": -2.5}}, "states_at_the_fermi_level_per_eV_per_atom": 0.38, "mean_states_per_eV_per_atom_in_ranges_from_the_fermi_level": {"−1.5 to 0 eV": 0.56, "−0.3 to 0 eV": 0.42, "0 to 0.3 eV": 0.36, "0 to 1.5 eV": 0.43}, "shares_at_the_fermi_level_percent": {"Ti 3d": 57, "Nb 4d": 26, "Al 3p": 8, "C 2p": 2, "the rest": 7}, "states_at_the_fermi_level_per_eV_per_atom_of_its_element": {"Ti 3d": 0.66, "Nb 4d": 0.61, "Al 3p": 0.13, "C 2p": 0.033}}, "ground_state": {"method": "r²SCAN", "program": "our DFT code", "energy_above_hull_meV_per_atom": 8, "magnetic_order": "none"}, "notes_on_the_results": {"notes": ["Part of Nb 4d lies far down, among the s bands, which pull its lower mark down to −7.3 eV, so that isn't given as a value.", "Within 1.5 eV of the Fermi level the density of states, per eV and atom and averaged over about 0.1 eV, is highest (0.94) at −1.10 eV. It stays above half of that from −2.08 to −0.78 eV, which reaches beyond those 1.5 eV. Within 1.5 eV of the Fermi level it is lowest (0.30) at −0.50 eV."]}, "run_times": {"this_property": ["Our DFT code, r²SCAN single point with density of states (24 atoms, 8×8×8 k-mesh, 14×14×14 k-mesh for the density of states): 9.4 min on 16 vCPUs (AMD EPYC)."]}}